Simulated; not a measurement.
{"formula": "LaYAg2", "space_group": "P4/mmm", "property": "plasma frequency and Fermi velocity", "method": {"name": "r²SCAN", "program": "The DFT code and BoltzTraP2 26.3.1", "known_error": "In our tests on 28 metals, its plasma frequencies missed the measured ones by 13% in the median and were mostly too high, most of all in the magnets Fe and FeSn, at 1.7 and 2.6 times the measured."}, "notes": ["BoltzTraP2 interpolated the bands from 476 irreducible k-points. The sums over the Fermi surface are at 300 K, without spin–orbit coupling. The plasma frequency is Drude's, unscreened. All electrons are taken to have one mean free path λ, which isn't calculated. Correlations that make electrons heavier are left out."], "caution": "The crystal's structure or ground state is in some doubt; see the notes after the results.", "structure": {"cell": {"a": 5.282, "c": 3.694}, "sites": [["La", "1a", 0, 0, 0], ["Y", "1c", 0.5, 0.5, 0], ["Ag", "2e", 0, 0.5, 0.5]], "relaxed_in": "r²SCAN", "starting_structure": "a calculated one from the Alexandria database"}, "values": {"plasma_frequency_eV": 4.51, "rms_fermi_velocity_1e5_m_per_s": 5.58, "resistivity_times_mean_free_path_1e-16_ohm_m2": 13.9, "lowest_plasma_frequency_eV": 4.31, "highest_plasma_frequency_eV": 4.88, "resistivity_times_mean_free_path_along_best_axis_1e-16_ohm_m2": 12.1, "resistivity_times_mean_free_path_along_worst_axis_1e-16_ohm_m2": 15.0}, "ground_state": {"method": "r²SCAN", "program": "dft", "energy_above_hull_meV_per_atom": 22, "magnetic_order": "none"}, "notes_on_the_results": {"notes": ["The plasma frequency is 4.31 eV in the ab plane and 4.88 along c, with a root mean square of 4.51. On their own k-mesh, these sums have 0.64 states per eV and atom at the Fermi level.", "The resistivity times λ is 15.0 × 10⁻¹⁶ Ω m² in the ab plane and 12.1 along c, with a harmonic mean of 13.9.", "The remaining notes are on the crystal's structure and ground state.", "Another structure of this formula, one from Alexandria in space group P4/mmm too but with its atoms arranged differently, lies 15 meV per atom below the crystal."]}, "run_times": {"this_property": ["r²SCAN single point with band energies, 5 runs (4 atoms, 432 k-points): from 12 s (bands at 80 k-points) to 21 s (bands at 476 k-points) on 4 vCPUs (Intel Xeon), summing to 88 s.", "BoltzTraP2, band interpolation and Boltzmann transport, 3 runs (4 atoms, 4 bands): from 5 s (80 irreducible k-points) to 8 s (195 irreducible k-points) on 4 vCPUs (AMD EPYC), summing to 20 s.", "Together these used 7.2 vCPU-minutes."]}}